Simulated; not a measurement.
{"kind": "a ferroelectric domain wall's energy and its barrier to moving", "material": "AlP", "phase": "wurtzite (P6₃mc), whose non-polar parent has flat hexagonal layers. That phase is assumed, and needn't be the stable one, nor switch in practice", "condition": "on its own relaxed lattice", "wall": "180° wall on (21-30), an IDB* with a kink every 2½ cells, whose step moves those kinks", "method": "Plane-wave PAW DFT at 0 K, with no applied field and no zero-point energy, in our DFT code, whose builds are named with the runs below. The main method is r²SCAN+rVV10, on whose forces the structures were relaxed. The periodic cell has 108 sites and two walls, and is 34 Å long. Its first two vectors are the single domain's, and its third was free. The two domains were joined at a plane and relaxed, from 3 starts. The learned potential PET-MAD then relaxed 15 shaken or shifted copies of one wall, and DFT tried 1 of the other forms that it found. The step is a climbing elastic band of 7 images, on which one wall moves by 1.26 Å to its next like place, everywhere at once. PET-MAD relaxed 4 starting paths, and DFT 2 of them, with steps that the potential proposed. All that was done again in r²SCAN and PBEsol, each from its own relaxed crystal. The values in LDA and HSE06 are single points on the main method's structures, stretched to each one's own lattice, which tend to agree better than separate relaxations would. Our DFT code's energies are on a 3×2×1 k-mesh through Γ, where the relaxations had it shifted, at a cutoff of 300 eV. Its search for lower electronic states was on for each of those points, which were closed shells, without spin. A real wall moves far more easily, by small nuclei and with the help of heat.", "numerical_checks": "In a few early wurtzites and PbTiO₃, VASP's wall energies and barriers on the same structures lay within 3% of these. In 19 walls a search three times as wide changed no energy by over 0.1%, and lowered no barrier by over 3.4 mJ/m² (7%). In short cells of 17 wurtzites and PbTiO₃ the RPA's wall energies lay 3 to 14% over r²SCAN's, and its barriers within 9%. In AgI, CuI and CuBr its energies were 25 to 290% higher, and its barriers up to 41%. In nine fluorites its energies lay within 3%, but for the Pbca wall's, which were about 10 mJ/m² (35 to 71%) lower, and its barriers were up to 54% higher. In longer cells GaN's values moved by under 1%, and the energy and barrier of PbTiO₃'s 90° wall by 1.5 and 11%.", "series": ["Domain walls in AlP, on its own relaxed lattice, changing the wall", "The 180° wall on (21-30), an IDB* with a kink every 2½ cells, whose step moves those kinks, in bulk AlP that is strained across its polar axis, changing the biaxial strain", "The 180° wall on (21-30), an IDB* with a kink every 2½ cells, whose step moves those kinks, in crystals of the wurtzite family on their own lattices, changing the crystal"], "lab_check": "No measured barrier or binding energy was found, nor any directly measured wall energy, so those are unchecked. The main method met five of six marks on walls' structure and gap, which were set beforehand. At GaN's (10-10) wall one domain's Ga layers lie 7.5 pm along c from the other's N layers, against a measured 8 ± 1 (7% less), and the wall expands by 4.7 pm, against 0 ± 4, which is the miss (1.7% of the planes' spacing; Labat et al., doi:10.1021/acsnano.5b03857). That plane is lower than (11-20), as is seen. The gap there is unchanged within 0.4%, where luminescence suggests a fall of 0.55% (arXiv:1607.04036). That met its mark only barely, so small changes of a gap shouldn't be trusted. In GaN with 31% Sc, the steps between facing columns are 2% larger for the metals, and 15% smaller for N, than those imaged in a film that its authors modelled at that share (arXiv:2312.08645).", "wall_energy_mJ_per_m2": {"r²SCAN+rVV10": 244.6, "r²SCAN": 231.6, "PBEsol": 226.2, "LDA": 239.3, "HSE06": 231.1}, "barrier_to_one_step_mJ_per_m2": {"r²SCAN+rVV10": 164.7, "r²SCAN": 165.7, "PBEsol": 151.1, "LDA": 155.7, "HSE06": 164.9}, "agreement": "The methods agree on the sign of the wall's energy, and span 8% of the largest value. The methods agree on the sign of the barrier, and span 9% of the largest value.", "frame": "The wall lies in the xy plane, with the domain A above it and B below, and a step moves it upwards, so that B grows. From the non-polar parent, A's cations are shifted against its anions towards +x, and B's towards −x, and at a 90° wall both towards +z as well. A row is a line of atoms along x.", "in_r²SCAN+rVV10": {"single_domain": {"lattice_Å": {"a": 3.859, "c": 6.344}, "change_of_polarisation_as_the_wall_passes_by_Berry_phases_µC_per_cm2": 184.6}, "expansion_across_the_wall_pm": 7, "offset_of_A's_cation_lattice_from_B's_along_x_and_y_pm": [105, 0], "rows_across_the_wall": {"columns": "element, height above the wall (Å), shift along x (Å) from the middle of its three anions in the basal plane and the two along c", "rows": ["Al -8.0 -0.796", "Al -7.2 -0.796", "Al -6.7 -0.796", "Al -5.9 -0.795", "Al -5.5 -0.799", "Al -4.6 -0.798", "Al -4.2 -0.800", "Al -3.4 -0.798", "Al -2.9 -0.801", "Al -2.1 -0.796", "Al -1.7 -0.697", "Al -0.8 -0.691", "Al -0.4 -0.696", "Al 0.4 0.697", "Al 0.8 0.691", "Al 1.7 0.697", "Al 2.1 0.796", "Al 2.9 0.801", "Al 3.4 0.798", "Al 4.2 0.800", "Al 4.6 0.798", "Al 5.5 0.799", "Al 5.9 0.795", "Al 6.7 0.796", "Al 7.2 0.796", "Al 8.0 0.796", "Al 8.4 0.796"]}, "bonds_and_charges": {"about": "An ion's neighbours are the counter-ions within 1.27 times the mean of its three shortest bonds.", "in_a_domain": {"Al": {"ions_by_number_of_neighbours": {"4": 2}, "shortest_mean_longest_bond_Å": [2.366, 2.368, 2.376], "least_and_most_Bader_charge": [2.22, 2.22]}, "P": {"least_and_most_Bader_charge": [-2.22, -2.22]}}, "within_2.9_Å_of_the_wall": {"Al": {"ions_by_number_of_neighbours": {"4": 8}, "shortest_mean_longest_bond_Å": [2.342, 2.362, 2.383], "least_and_most_Bader_charge": [2.22, 2.23]}, "P": {"least_and_most_Bader_charge": [-2.23, -2.22]}}, "the_same_at_the_top_of_the_step": {"Al": {"ions_by_number_of_neighbours": {"3": 1, "4": 8}, "shortest_mean_longest_bond_Å": [2.314, 2.357, 2.404], "least_and_most_Bader_charge": [2.14, 2.23]}, "P": {"least_and_most_Bader_charge": [-2.24, -2.13]}}}, "step": {"wall's_area_in_the_cell_Å2": 64.8, "images'_energies_meV": [0, 123, 489, 662, 318, 662, 496, 128, 0], "share_of_the_step's_dipole_by_formal_charges": [0.0, 0.05, 0.16, 0.27, 0.5, 0.73, 0.83, 0.94, 1.0], "furthest_move": "Al, by 1.06 Å", "order": "The cell's 2 moving rows go one after another.", "field_that_would_tilt_every_image_below_the_start_to_first_order_MV_per_cm": 32.0}}, "in_r²SCAN": {"lattice_Å": {"a": 3.866, "c": 6.353}, "change_of_polarisation_as_the_wall_passes_by_Berry_phases_µC_per_cm2": 183.9}, "in_PBEsol": {"lattice_Å": {"a": 3.861, "c": 6.338}, "change_of_polarisation_as_the_wall_passes_by_Berry_phases_µC_per_cm2": 184.1}, "band_edges": {"about": "On the k-mesh, with the potentials lined up in the middles of the domains.", "r²SCAN+rVV10": {"gap_of_a_single_domain_eV": 2.256, "gap_of_the_cell_with_walls_eV": 2.25, "shifts_of_its_valence_and_conduction_edges_eV": [0.01, 0.01]}, "HSE06": {"gap_of_a_single_domain_eV": 2.658, "gap_of_the_cell_with_walls_eV": 2.652, "shifts_of_its_valence_and_conduction_edges_eV": [0.01, 0.0]}}, "structure_in_r²SCAN+rVV10": {"about": "The atoms within 5.5 Å of the plane where the domains were joined, in Å.", "cell": [[6.344, 0.0, 0.0], [0.0, 10.21, 0.0], [0.0, 3.64, 34.248]], "atoms": ["Al -0.455 6.572 -4.666", "P 3.513 6.562 -4.669", "Al 2.715 8.748 -4.245", "P 0.340 8.757 -4.233", "Al -0.454 2.935 -3.403", "P 3.522 2.921 -3.416", "Al 2.716 5.096 -2.989", "P 0.349 5.113 -2.984", "Al -0.454 9.492 -2.123", "P 3.527 9.472 -2.143", "Al 2.709 1.437 -1.778", "P 0.327 1.463 -1.743", "Al -0.459 5.875 -0.903", "P 3.506 5.841 -0.902", "Al 2.710 8.005 -0.488", "P 0.333 8.034 -0.458", "Al 0.606 2.203 0.492", "P 2.983 2.174 0.461", "Al 3.775 4.333 0.905", "P -0.190 4.367 0.903", "Al 0.607 8.772 1.781", "P 2.989 8.745 1.747", "Al 3.770 0.716 2.127", "P -0.211 0.737 2.147", "Al 0.600 5.113 2.990", "P 2.967 5.096 2.986", "Al 3.770 7.273 3.407", "P -0.206 7.288 3.419", "Al 0.601 1.461 4.249", "P 2.976 1.451 4.237", "Al 3.771 3.637 4.667", "P -0.197 3.647 4.669"]}, "run_times": ["r²SCAN+rVV10 relaxation of the unit cell in our DFT code, with starts or steps proposed by the learned potential PET-MAD, and its Berry phases (4 atoms): 37 s on 8 vCPUs (Intel Xeon).", "r²SCAN+rVV10 relaxations and elastic bands of a clean wall in our DFT code, with starts or steps proposed by the learned potential PET-MAD (108 atoms): 602 s on 16 vCPUs (AMD EPYC).", "r²SCAN+rVV10 single points in our DFT code, with a search for lower electronic states (108 atoms): 60 s on 16 vCPUs (Intel Xeon).", "LDA relaxation of the unit cell in our DFT code, with starts or steps proposed by the learned potential PET-MAD, and its Berry phases (4 atoms): 44 s on 8 vCPUs (Intel Xeon).", "LDA single points in our DFT code, with a search for lower electronic states (108 atoms): 24 s on 16 vCPUs (Intel Xeon).", "HSE06 relaxation of the unit cell in our DFT code, with starts or steps proposed by the learned potential PET-MAD (4 atoms): 43 s on 8 vCPUs (Intel Xeon).", "HSE06 single points in our DFT code, with a search for lower electronic states (108 atoms): 20 s on one H100.", "r²SCAN relaxation of the unit cell in our DFT code, with starts or steps proposed by the learned potential PET-MAD, and its Berry phases (4 atoms): 16 s on 8 vCPUs (AMD EPYC).", "r²SCAN relaxations and elastic bands of a clean wall in our DFT code, with starts or steps proposed by the learned potential PET-MAD (108 atoms): 1,207 s on 16 vCPUs (Intel Xeon).", "r²SCAN single points in our DFT code, with a search for lower electronic states (108 atoms): 27 s on 16 vCPUs (AMD EPYC).", "PBEsol relaxation of the unit cell in our DFT code, with starts or steps proposed by the learned potential PET-MAD, and its Berry phases (4 atoms): 37 s on 8 vCPUs (Intel Xeon).", "PBEsol relaxations and elastic bands of a clean wall in our DFT code, with starts or steps proposed by the learned potential PET-MAD (108 atoms): 1,536 s on 16 vCPUs (Intel Xeon).", "PBEsol single points in our DFT code, with a search for lower electronic states (108 atoms): 26 s on 16 vCPUs (Intel Xeon 6975P-C)."]}